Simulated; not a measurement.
{"formula": "Sc5AsS4", "space_group": "Immm", "property": "phonon-limited electrical resistivity", "method": {"name": "Harmonic phonons and their coupling to the electrons by linear response in r²SCAN, without spin–orbit coupling, and then the Boltzmann equation, whose result our own script scales to the converged plasma energy", "program": "dft", "known_error": "In our tests it gave 0.35 to 1.6 times the measured resistivities of 37 compounds, and typically 0.85 times."}, "notes": ["The mesh of phonons stands for a supercell 11 Å wide. The electrons' smearing of 0.4 eV, with which the phonons were calculated, can hide a weak charge-density wave. For the sums over the Fermi surface, the phonons and their coupling were interpolated onto a much denser mesh.", "The resistivity that is given without an axis is the inverse of the conductivity's mean over directions, the mean free path is a mean too, and the plasma energy a root mean square.", "In our tests on 20 superconductors, λ in r²SCAN was typically 1.5 times the value inferred from experiment."], "caution": "Some of these results are doubtful; see the notes after them.", "structure": {"cell": {"a": 3.726, "b": 5.267, "c": 18.601}, "sites": [["Sc", "2a", 0, 0, 0], ["Sc", "4i", 0, 0, 0.2004], ["Sc", "4i", 0, 0, 0.3975], ["As", "2d", 0.5, 0, 0.5], ["S", "4j", 0.5, 0, 0.1011], ["S", "4j", 0.5, 0, 0.2984]], "relaxed_in": "r²SCAN", "starting_structure": "a calculated one from the Alexandria database"}, "values": {"resistivity_300K_microohm_cm": 32, "resistivity_by_axis_300K_microohm_cm": {"a": 30, "b": 33, "c": 33}, "resistivity_rise_300K_percent_per_K": 0.36, "resistivity_77K_microohm_cm": 4.8, "resistivity_of_8nm_wire_along_best_of_three_axes_300K_microohm_cm": 41, "current_weighted_mean_free_path_300K_nm": 3.8, "drude_lifetime_300K_fs": 5.2, "electronic_thermal_conductivity_by_wiedemann_franz_300K_W_per_m_K": 23, "plasma_energy_eV": 5.4, "plasma_energy_by_axis_eV": {"a": 5.4, "b": 5.9, "c": 4.9}, "root_mean_square_fermi_speed_1e6_m_per_s": 0.66, "states_of_both_spins_at_fermi_level_per_eV_per_atom": 0.47, "electron_phonon_coupling_lambda": 0.62, "transport_electron_phonon_coupling": 0.85, "phonon_energy_below_which_half_of_the_transport_coupling_lies_meV": 17, "phonon_energy_below_which_half_of_the_resistivity_at_77K_lies_meV": 15}, "ground_state": {"method": "r²SCAN", "program": "dft", "energy_above_hull_meV_per_atom": 13, "magnetic_order": "none"}, "notes_on_the_results": {"notes": ["In μΩ cm, the resistivity is 1207 times the transport coupling, λ_tr, over the square of the plasma energy in eV, times 0.95 for how fully 300 K excites the phonons, and times 0.96 for the rest: the current favours the states that scatter least, and the bands change within kT of the Fermi level. The rise with temperature and the value at 77 K are by Ziman's formula, which at 77 K lay 10 to 80% above the full Boltzmann equation in our tests.", "The wire is a square one along b, the best of three directions at right angles, whose walls scatter every electron diffusely. Wires in other directions may differ: in our two tests on cubic metals, they gave up to 7% more in NiAl, and about twice as much in ReO₃.", "The mean free path isn't scaled to the converged plasma energy, and its convergence with the mesh for the Fermi surface wasn't checked. With an eighth of the points on the mesh for the Fermi surface, the resistivity comes out 2% lower, and changes by up to 2% along single directions, and the wire's differs by 2%. The full mesh's density of states is within 3% of the converged one. The phonons' own mesh wasn't refined. The phonons were calculated directly at none of the wavevectors that would double the primitive cell, so an instability there could be missed."]}, "run_times": {"this_property": ["r²SCAN single point, 2 runs (10 atoms): 5 s (64 k-points) and 17 s (480 k-points) on 4 vCPUs (Intel Xeon).", "r²SCAN relaxation (10 atoms, 240 k-points, 4 steps): 8 s on 16 vCPUs (Intel Xeon).", "r²SCAN DFPT electron–phonon coupling with its ground state, Boltzmann resistivity and Eliashberg equations (10 atoms, 243 k-points, 9-point q-mesh, 4,608-point fine k- and q-mesh): 26 min on 60 vCPUs (Intel Xeon).", "Together these used 26 vCPU-hours."]}}